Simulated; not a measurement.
{"molecule": "ZrCl3(NC4H8)", "what": "The cross section and rate for the ionisation of trichloro(pyrrolidino)zirconium by electrons, with its polarisability, in the gas", "formula": "C4H8Cl3NZr", "ligands": {"NC4H8": "pyrrolidino"}, "about": "Each species is calculated as one molecule in vacuum, in its lowest form found. Molecules are chosen to fill series, and some have never been made.", "series": ["The ions of MCl3(NC4H8), in the gas", "The ions of ZrCl3X, in the gas"], "method": {"structure": "The lowest form found of the neutral, a singlet, from starts that the learned potential OrbMol-v2 proposed. It was relaxed in ωB97X-D3(BJ), in PySCF.", "cross_section": "The binary-encounter-Bethe (BEB) model of Kim and Rudd (Phys. Rev. A 50, 3954), a formula with no fitted constant, on the binding and kinetic energies of Hartree–Fock orbitals from PySCF 2.15.1. Those are in def2-TZVP. The level with the largest share (98%) of the orbital that ωB97X-D3(BJ)'s ion lacks is moved to ωB97M-V's vertical ionisation energy, as is any that lies above that, and the others keep Hartree–Fock's energies, which are often too deep. The rates depend strongly on those levels, so they're rougher than the peak. It's the total over all the ions that a collision gives, but leaves out excitation followed by autoionisation. Orbitals of like energies are listed together. Atoms beyond Ne have that basis uncontracted, and SBKJC core potentials, after Huo and Kim (Chem. Phys. Lett. 319, 576). Ionisation from those cores is left out.", "on_G₀W₀'s_levels": "The same sum, on ωB97X-D3(BJ)'s orbitals in that basis, with their binding energies from PySCF's G₀W₀ (density-fitted, by analytic continuation), and with no level moved. Each estimates a band of the photoelectron spectrum, without spin–orbit coupling, though beyond about 20 eV a real band often breaks up into satellites. Levels that DFT puts deeper than 40 eV only keep DFT's energies, and are marked so. A level's make-up is Löwdin's, in the free atoms' orbitals.", "dipole_and_polarisability": "ωB97M-V without its VV10 term, in PySCF, with all electrons in x2c-TZVPPall and diffuse functions. The polarisability is the electronic part alone, from the dipole in small static fields."}, "checks_against_measurements": ["On 1 measured peak cross section of a transition metal's compound, BEB on Hartree–Fock's levels is off by 0.30 Å² (2.0%), but that is too few to judge. BEB on G₀W₀'s levels is off by 9.7%.", "The rates, and the cross sections away from the peak, aren't checked.", "On 23 measured first photoelectron bands of transition metals' compounds (mostly closed shells), G₀W₀ is off by a mean of 0.25 eV (2.6%) and at most 0.7 eV, which passes the limit of 5% that was set beforehand. Their deeper levels aren't checked.", "On 16 measured polarisabilities (of hydrides, halides, three metallocenes and OsO4), ωB97M-V is off by a mean of 0.31 Å³ (3.6%), which passes the limit of 6% that was set beforehand, as do its trends. It had no case like this one, so this counts as unchecked."], "vertical_ionisation_energy_eV": {"ωB97M-V": 9.07, "PBE0-D3(BJ)": 8.89, "r²SCAN-D4": 8.77, "B2GP-PLYP-D3(BJ)": 9.12}, "Hartree–Fock_orbitals_[binding_eV,kinetic_eV,electrons]": [[10.4, 39.9, 2, "moved to the ionisation energy"], [12.3, 23.4, 2], [12.7, 23.4, 2], [12.7, 26.7, 4], [13.1, 30.0, 2], [13.2, 22.8, 4], [13.5, 31.8, 2], [13.9, 30.6, 8], [14.3, 25.5, 2], [15.0, 36.4, 2], [15.9, 29.3, 2], [16.8, 29.3, 2], [18.2, 28.4, 2], [18.8, 26.6, 2], [22.1, 37.3, 4], [27.3, 37.6, 2], [28.0, 41.3, 2], [29.0, 16.0, 6], [33.4, 43.9, 2], [43.3, 40.3, 6], [70.6, 27.8, 2], [306.4, 436.0, 8], [423.6, 601.9, 2]], "BEB_cross_section_Å²": {"10 eV": 0.134, "12 eV": 0.432, "15 eV": 2.49, "20 eV": 8.0, "30 eV": 15.8, "50 eV": 22.4, "70 eV": 23.8, "100 eV": 23.3, "200 eV": 18.5, "500 eV": 10.8, "1000 eV": 6.55}, "its_peak": {"eV": 76, "Å²": 23.9}, "BEB_rate_coefficient_for_Maxwellian_electrons_m³_per_s": {"kT = 2 eV": {"value": 4e-16, "with_the_methods'_highest_and_lowest_ionisation_energies": [4e-16, 4.5e-16]}, "kT = 3 eV": {"value": 3.7e-15, "with_the_methods'_highest_and_lowest_ionisation_energies": [3.7e-15, 3.9e-15]}, "kT = 5 eV": {"value": 2.7e-14, "with_the_methods'_highest_and_lowest_ionisation_energies": [2.7e-14, 2.8e-14]}, "kT = 10 eV": {"value": 1.6e-13, "with_the_methods'_highest_and_lowest_ionisation_energies": [1.6e-13, 1.6e-13]}}, "on_G₀W₀'s_levels": {"G₀W₀_levels_[binding_eV,kinetic_eV,electrons,make-up]": [[9.4, 40.8, 2, "57% N 2p"], [11.5, 23.7, 2, "99% Cl 3p"], [11.6, 27.7, 2, "79% Cl 3p"], [11.8, 24.0, 2, "90% Cl 3p"], [11.9, 27.5, 2, "71% Cl 3p"], [12.3, 23.6, 4, "81% Cl 3p"], [12.3, 30.2, 2, "45% C 2p, 40% H 1s"], [12.4, 32.5, 2, "39% Cl 3p, 26% C 2p"], [12.7, 27.1, 4, "70% Cl 3p"], [12.9, 34.4, 4, "56% C 2p"], [13.2, 26.6, 2, "69% Cl 3p"], [14.0, 36.5, 2, "47% C 2p, 24% H 1s"], [14.7, 30.1, 2, "55% C 2p, 26% H 1s"], [15.6, 30.6, 2, "55% C 2p, 26% H 1s"], [16.6, 29.6, 2, "55% C 2p"], [17.3, 26.5, 2, "57% C 2p, 23% H 1s"], [19.8, 38.2, 4, "31% C 2p, 27% C 2s"], [24.1, 40.5, 4, "48% C 2s"], [24.2, 16.0, 6, "90% Cl 3s"], [28.4, 44.3, 2, "34% C 2s, 31% N 2s"], [38.0, 40.2, 6, "96% Zr 4p"], [62.1, 27.8, 2, "97% Zr 4s", "DFT's"], [280.5, 435.5, 8, "99% C 1s", "DFT's"], [392.6, 601.4, 2, "100% N 1s", "DFT's"]], "BEB_cross_section_Å²": {"10 eV": 0.0724, "12 eV": 0.473, "15 eV": 3.9, "20 eV": 10.3, "30 eV": 19.1, "50 eV": 26.1, "70 eV": 27.4, "100 eV": 26.5, "200 eV": 20.7, "500 eV": 12.0, "1000 eV": 7.24}, "its_peak": {"eV": 72, "Å²": 27.4}, "BEB_rate_coefficient_for_Maxwellian_electrons_m³_per_s": {"kT = 2 eV": 5.4e-16, "kT = 3 eV": 5e-15, "kT = 5 eV": 3.6e-14, "kT = 10 eV": 1.9e-13}, "agreement": "Its first level, at 9.43 eV, is 4% above ωB97M-V's vertical ionisation energy. Its peak is 15% above that on Hartree–Fock's levels, and its rate at kT = 3 eV is 35% above theirs."}, "in_ωB97M-V": {"dipole_moment_D": 3.96, "mean_polarisability_Å³": 20.5}, "atoms_in_ωB97X-D3(BJ)_Å": "Zr 0.000 0.000 0.000; Cl -1.249 -0.801 -1.826; Cl -0.825 2.038 0.796; Cl 2.282 0.040 -0.563; C -1.017 -3.546 1.378; C -1.757 -2.793 2.511; C -0.991 -1.461 2.673; N -0.235 -1.317 1.433; C 0.208 -2.670 1.072; H -0.726 -4.568 1.661; H -1.652 -3.617 0.483; H -1.767 -3.360 3.453; H -2.805 -2.606 2.233; H -1.645 -0.591 2.832; H -0.289 -1.514 3.525; H 1.080 -2.954 1.688; H 0.526 -2.725 0.015", "run_times": ["ωB97X-D3(BJ) relaxations of a neutral species, with its vibrations, and its single points in four functionals and with spin–orbit coupling, and its ions at that structure, its Hartree–Fock orbitals and its dipole in small fields, in PySCF (17 atoms): 1,461 s on 8 vCPUs (AMD EPYC).", "ωB97X-D3(BJ) single points of a neutral and its cation, with the neutral's Hartree–Fock orbitals and G0W0 levels, in PySCF (17 atoms): 372 s on 8 vCPUs (AMD EPYC)."]}